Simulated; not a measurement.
{"series": "A radical breaks one of a surface atom's bonds (the surface: α-quartz SiO₂(0001) with 9.7 F per nm²; the site: 1; the bond: to *O (a back bond); the atom's end groups: F₂; the atom's bonds to the solid: 2; the atom that the radical attacks: the reacting one)", "what_changes": "the etchant", "about": "These values are gathered from the members' own records, and the series may have further members that aren't given here. A pair of members is compared in the methods that have both. The methods disagree on it if two put it in opposite orders, each by more than any stated margin, and it's otherwise too close to tell if one is within that margin. Signs are counted likewise. A percentage is null where the mean size is within the margin. Agreement between methods doesn't show that they're right.", "quantities": [{"quantity": "the barrier from the lowest earlier minimum on the surface to the saddle, in eV", "methods_and_checks": ["Plane-wave PAW DFT on slabs in the DFT code, with no zero-point terms. A learned potential proposed the structures, r²SCAN+rVV10 converged them, and any other method is a single point on those. For five abstractions of H from silanes and germane by H or Br atoms in the gas, whose measured activation energies are 0.03 to 0.22 eV, r²SCAN+rVV10 and HSE06-D3(BJ) gave no barrier, and CCSD(T) on r²SCAN+rVV10's paths was 67% too low, so all missed our mark. The highest step of one atom's removal didn't predict the measured activation energies of eight whole etches of Si and SiO₂, and missed our mark. Three of those, all by halogens or their atoms, had a stage for which no path to a stable product was found, and the other five were off by 0.8 eV on average (about 80%). RPBE has no dispersion term, so can put a state that dispersion binds, as it does a large adsorbed molecule, far too high. The methods' agreement is therefore also counted without it. A value “on a cluster” is a hybrid's on the slab, corrected to the named method on a cluster that is cut from it, and so isn't independent of that hybrid's."], "members": [{"member": "CF₃", "note": "Its own record lists a doubt.", "r²SCAN+rVV10": 2.77, "CCSD(T) on a cluster": 3.08, "HSE06-D3(BJ)": 2.91, "rev-vdW-DF2": 2.56, "RPBE": 2.75, "ωB97M-V": 2.82}, {"member": "Cl", "note": "Its own record lists a doubt.", "r²SCAN+rVV10": 1.4, "CCSD(T) on a cluster": 2.04, "HSE06-D3(BJ)": 1.65, "rev-vdW-DF2": 1.24, "RPBE": 1.28, "ωB97M-V on a cluster": 1.76}, {"member": "F", "note": "Only a part of the step has a saddle."}], "agreement": {"margin": 0.03, "all methods but CCSD(T) on a cluster and RPBE and ωB97M-V on a cluster": {"on_each_member's_sign": {"agree": 2, "disagree": 0}, "on_each_pair's_order": {"agree": 1, "disagree": 0}}, "all methods": {"on_each_member's_sign": {"agree": 2, "disagree": 0}, "on_each_pair's_order": {"agree": 1, "disagree": 0}}, "HSE06-D3(BJ) against r²SCAN+rVV10": {"on_each_member's_sign": {"agree": 2, "disagree": 0}, "on_each_pair's_order": {"agree": 1, "disagree": 0}, "mean_difference": 0.195, "mean_absolute_difference_as_percent_of_the_mean_size": 9.4, "mean_absolute_difference_in_changes_between_members_as_percent_of_their_mean_size": 8.0}, "rev-vdW-DF2 against r²SCAN+rVV10": {"on_each_member's_sign": {"agree": 2, "disagree": 0}, "on_each_pair's_order": {"agree": 1, "disagree": 0}, "mean_difference": -0.185, "mean_absolute_difference_as_percent_of_the_mean_size": 8.9, "mean_absolute_difference_in_changes_between_members_as_percent_of_their_mean_size": 3.6}, "CCSD(T) on a cluster against r²SCAN+rVV10": {"on_each_member's_sign": {"agree": 2, "disagree": 0}, "on_each_pair's_order": {"agree": 1, "disagree": 0}, "mean_difference": 0.475, "mean_absolute_difference_as_percent_of_the_mean_size": 22.8, "mean_absolute_difference_in_changes_between_members_as_percent_of_their_mean_size": 24.1}, "RPBE against r²SCAN+rVV10": {"on_each_member's_sign": {"agree": 2, "disagree": 0}, "on_each_pair's_order": {"agree": 1, "disagree": 0}, "mean_difference": -0.07, "mean_absolute_difference_as_percent_of_the_mean_size": 3.4, "mean_absolute_difference_in_changes_between_members_as_percent_of_their_mean_size": 7.3}}}, {"quantity": "the largest rise on the whole way from the reactants to the products, any desorption included, in eV", "methods_and_checks": ["Plane-wave PAW DFT on slabs in the DFT code, with no zero-point terms. A learned potential proposed the structures, r²SCAN+rVV10 converged them, and any other method is a single point on those. For five abstractions of H from silanes and germane by H or Br atoms in the gas, whose measured activation energies are 0.03 to 0.22 eV, r²SCAN+rVV10 and HSE06-D3(BJ) gave no barrier, and CCSD(T) on r²SCAN+rVV10's paths was 67% too low, so all missed our mark. The highest step of one atom's removal didn't predict the measured activation energies of eight whole etches of Si and SiO₂, and missed our mark. Three of those, all by halogens or their atoms, had a stage for which no path to a stable product was found, and the other five were off by 0.8 eV on average (about 80%). RPBE has no dispersion term, so can put a state that dispersion binds, as it does a large adsorbed molecule, far too high. The methods' agreement is therefore also counted without it. A value “on a cluster” is a hybrid's on the slab, corrected to the named method on a cluster that is cut from it, and so isn't independent of that hybrid's."], "members": [{"member": "CF₃", "note": "Its own record lists a doubt.", "r²SCAN+rVV10": 2.77, "CCSD(T) on a cluster": 3.08, "HSE06-D3(BJ)": 2.91, "rev-vdW-DF2": 2.56, "RPBE": 2.93, "ωB97M-V": 2.82}, {"member": "Cl", "note": "Its own record lists a doubt.", "r²SCAN+rVV10": 1.4, "CCSD(T) on a cluster": 2.04, "HSE06-D3(BJ)": 1.65, "rev-vdW-DF2": 1.24, "RPBE": 1.37, "ωB97M-V on a cluster": 1.76}, {"member": "F", "note": "Only a part of the step has a saddle."}], "agreement": {"margin": 0.03, "all methods but CCSD(T) on a cluster and RPBE and ωB97M-V on a cluster": {"on_each_member's_sign": {"agree": 2, "disagree": 0}, "on_each_pair's_order": {"agree": 1, "disagree": 0}}, "all methods": {"on_each_member's_sign": {"agree": 2, "disagree": 0}, "on_each_pair's_order": {"agree": 1, "disagree": 0}}, "HSE06-D3(BJ) against r²SCAN+rVV10": {"on_each_member's_sign": {"agree": 2, "disagree": 0}, "on_each_pair's_order": {"agree": 1, "disagree": 0}, "mean_difference": 0.195, "mean_absolute_difference_as_percent_of_the_mean_size": 9.4, "mean_absolute_difference_in_changes_between_members_as_percent_of_their_mean_size": 8.0}, "rev-vdW-DF2 against r²SCAN+rVV10": {"on_each_member's_sign": {"agree": 2, "disagree": 0}, "on_each_pair's_order": {"agree": 1, "disagree": 0}, "mean_difference": -0.185, "mean_absolute_difference_as_percent_of_the_mean_size": 8.9, "mean_absolute_difference_in_changes_between_members_as_percent_of_their_mean_size": 3.6}, "CCSD(T) on a cluster against r²SCAN+rVV10": {"on_each_member's_sign": {"agree": 2, "disagree": 0}, "on_each_pair's_order": {"agree": 1, "disagree": 0}, "mean_difference": 0.475, "mean_absolute_difference_as_percent_of_the_mean_size": 22.8, "mean_absolute_difference_in_changes_between_members_as_percent_of_their_mean_size": 24.1}, "RPBE against r²SCAN+rVV10": {"on_each_member's_sign": {"agree": 2, "disagree": 0}, "on_each_pair's_order": {"agree": 1, "disagree": 0}, "mean_difference": 0.065, "mean_absolute_difference_as_percent_of_the_mean_size": 4.6, "mean_absolute_difference_in_changes_between_members_as_percent_of_their_mean_size": 13.9}}}, {"quantity": "the saddle's energy from the gas, in eV", "methods_and_checks": ["Plane-wave PAW DFT on slabs in the DFT code, with no zero-point terms. A learned potential proposed the structures, r²SCAN+rVV10 converged them, and any other method is a single point on those. For five abstractions of H from silanes and germane by H or Br atoms in the gas, whose measured activation energies are 0.03 to 0.22 eV, r²SCAN+rVV10 and HSE06-D3(BJ) gave no barrier, and CCSD(T) on r²SCAN+rVV10's paths was 67% too low, so all missed our mark. The highest step of one atom's removal didn't predict the measured activation energies of eight whole etches of Si and SiO₂, and missed our mark. Three of those, all by halogens or their atoms, had a stage for which no path to a stable product was found, and the other five were off by 0.8 eV on average (about 80%). RPBE has no dispersion term, so can put a state that dispersion binds, as it does a large adsorbed molecule, far too high. The methods' agreement is therefore also counted without it. A value “on a cluster” is a hybrid's on the slab, corrected to the named method on a cluster that is cut from it, and so isn't independent of that hybrid's."], "members": [{"member": "CF₃", "note": "Its own record lists a doubt.", "r²SCAN+rVV10": 2.56, "CCSD(T) on a cluster": 2.93, "HSE06-D3(BJ)": 2.8, "rev-vdW-DF2": 2.45, "RPBE": 2.93, "ωB97M-V": 2.66}, {"member": "Cl", "note": "Its own record lists a doubt.", "r²SCAN+rVV10": 1.21, "CCSD(T) on a cluster": 1.9, "HSE06-D3(BJ)": 1.49, "rev-vdW-DF2": 1.09, "RPBE": 1.37, "ωB97M-V on a cluster": 1.6}, {"member": "F", "note": "Only a part of the step has a saddle."}], "agreement": {"margin": 0.03, "all methods but CCSD(T) on a cluster and RPBE and ωB97M-V on a cluster": {"on_each_member's_sign": {"agree": 2, "disagree": 0}, "on_each_pair's_order": {"agree": 1, "disagree": 0}}, "all methods": {"on_each_member's_sign": {"agree": 2, "disagree": 0}, "on_each_pair's_order": {"agree": 1, "disagree": 0}}, "HSE06-D3(BJ) against r²SCAN+rVV10": {"on_each_member's_sign": {"agree": 2, "disagree": 0}, "on_each_pair's_order": {"agree": 1, "disagree": 0}, "mean_difference": 0.26, "mean_absolute_difference_as_percent_of_the_mean_size": 13.8, "mean_absolute_difference_in_changes_between_members_as_percent_of_their_mean_size": 3.0}, "rev-vdW-DF2 against r²SCAN+rVV10": {"on_each_member's_sign": {"agree": 2, "disagree": 0}, "on_each_pair's_order": {"agree": 1, "disagree": 0}, "mean_difference": -0.115, "mean_absolute_difference_as_percent_of_the_mean_size": 6.1, "mean_absolute_difference_in_changes_between_members_as_percent_of_their_mean_size": 0.7}, "CCSD(T) on a cluster against r²SCAN+rVV10": {"on_each_member's_sign": {"agree": 2, "disagree": 0}, "on_each_pair's_order": {"agree": 1, "disagree": 0}, "mean_difference": 0.53, "mean_absolute_difference_as_percent_of_the_mean_size": 28.1, "mean_absolute_difference_in_changes_between_members_as_percent_of_their_mean_size": 23.7}, "RPBE against r²SCAN+rVV10": {"on_each_member's_sign": {"agree": 2, "disagree": 0}, "on_each_pair's_order": {"agree": 1, "disagree": 0}, "mean_difference": 0.265, "mean_absolute_difference_as_percent_of_the_mean_size": 14.1, "mean_absolute_difference_in_changes_between_members_as_percent_of_their_mean_size": 15.6}}}, {"quantity": "the adsorption energy, in eV", "methods_and_checks": ["Plane-wave PAW DFT on slabs in the DFT code, with no zero-point terms. A learned potential proposed the structures, r²SCAN+rVV10 converged them, and any other method is a single point on those. For five abstractions of H from silanes and germane by H or Br atoms in the gas, whose measured activation energies are 0.03 to 0.22 eV, r²SCAN+rVV10 and HSE06-D3(BJ) gave no barrier, and CCSD(T) on r²SCAN+rVV10's paths was 67% too low, so all missed our mark. The highest step of one atom's removal didn't predict the measured activation energies of eight whole etches of Si and SiO₂, and missed our mark. Three of those, all by halogens or their atoms, had a stage for which no path to a stable product was found, and the other five were off by 0.8 eV on average (about 80%). RPBE has no dispersion term, so can put a state that dispersion binds, as it does a large adsorbed molecule, far too high. The methods' agreement is therefore also counted without it. A value “on a cluster” is a hybrid's on the slab, corrected to the named method on a cluster that is cut from it, and so isn't independent of that hybrid's."], "members": [{"member": "CF₃", "note": "Its own record lists a doubt.", "r²SCAN+rVV10": -0.21, "CCSD(T) on a cluster": -0.15, "HSE06-D3(BJ)": -0.11, "rev-vdW-DF2": -0.12, "RPBE": 0.18, "ωB97M-V": -0.16}, {"member": "Cl", "note": "Its own record lists a doubt.", "r²SCAN+rVV10": -0.19, "CCSD(T) on a cluster": -0.14, "HSE06-D3(BJ)": -0.15, "rev-vdW-DF2": -0.14, "RPBE": 0.09, "ωB97M-V on a cluster": -0.16}, {"member": "F", "note": "Its own record lists a doubt.", "r²SCAN+rVV10": -0.33, "CCSD(T) on a cluster": 0.13, "HSE06-D3(BJ)": -0.05, "rev-vdW-DF2": -0.47, "RPBE": -0.09, "ωB97M-V": -0.06}], "agreement": {"margin": 0.03, "all methods but CCSD(T) on a cluster and RPBE and ωB97M-V on a cluster": {"on_each_member's_sign": {"agree": 3, "disagree": 0}, "on_each_pair's_order": {"agree": 0, "disagree": 2, "too_close_to_tell": 1}}, "all methods": {"on_each_member's_sign": {"agree": 0, "disagree": 3}, "on_each_pair's_order": {"agree": 0, "disagree": 2, "too_close_to_tell": 1}}, "HSE06-D3(BJ) against r²SCAN+rVV10": {"on_each_member's_sign": {"agree": 3, "disagree": 0}, "on_each_pair's_order": {"agree": 0, "disagree": 2, "too_close_to_tell": 1}, "mean_difference": 0.14, "mean_absolute_difference_as_percent_of_the_mean_size": 57.5, "mean_absolute_difference_in_changes_between_members_as_percent_of_their_mean_size": 171.4}, "rev-vdW-DF2 against r²SCAN+rVV10": {"on_each_member's_sign": {"agree": 3, "disagree": 0}, "on_each_pair's_order": {"agree": 2, "disagree": 0, "too_close_to_tell": 1}, "mean_difference": 0.0, "mean_absolute_difference_as_percent_of_the_mean_size": 38.4, "mean_absolute_difference_in_changes_between_members_as_percent_of_their_mean_size": 164.3}, "ωB97M-V against r²SCAN+rVV10": {"on_each_member's_sign": {"agree": 2, "disagree": 0}, "on_each_pair's_order": {"agree": 0, "disagree": 1}, "mean_difference": 0.16, "mean_absolute_difference_as_percent_of_the_mean_size": 59.3, "mean_absolute_difference_in_changes_between_members_as_percent_of_their_mean_size": 183.3}, "CCSD(T) on a cluster against r²SCAN+rVV10": {"on_each_member's_sign": {"agree": 2, "disagree": 1}, "on_each_pair's_order": {"agree": 0, "disagree": 2, "too_close_to_tell": 1}, "mean_difference": 0.19, "mean_absolute_difference_as_percent_of_the_mean_size": 78.1, "mean_absolute_difference_in_changes_between_members_as_percent_of_their_mean_size": 292.9}, "RPBE against r²SCAN+rVV10": {"on_each_member's_sign": {"agree": 1, "disagree": 2}, "on_each_pair's_order": {"agree": 2, "disagree": 0, "too_close_to_tell": 1}, "mean_difference": 0.303, "mean_absolute_difference_as_percent_of_the_mean_size": 124.7, "mean_absolute_difference_in_changes_between_members_as_percent_of_their_mean_size": 107.1}}}, {"quantity": "the reaction energy, in eV", "methods_and_checks": ["Plane-wave PAW DFT on slabs in the DFT code, with no zero-point terms. A learned potential proposed the structures, r²SCAN+rVV10 converged them, and any other method is a single point on those. For five abstractions of H from silanes and germane by H or Br atoms in the gas, whose measured activation energies are 0.03 to 0.22 eV, r²SCAN+rVV10 and HSE06-D3(BJ) gave no barrier, and CCSD(T) on r²SCAN+rVV10's paths was 67% too low, so all missed our mark. The highest step of one atom's removal didn't predict the measured activation energies of eight whole etches of Si and SiO₂, and missed our mark. Three of those, all by halogens or their atoms, had a stage for which no path to a stable product was found, and the other five were off by 0.8 eV on average (about 80%). RPBE has no dispersion term, so can put a state that dispersion binds, as it does a large adsorbed molecule, far too high. The methods' agreement is therefore also counted without it. A value “on a cluster” is a hybrid's on the slab, corrected to the named method on a cluster that is cut from it, and so isn't independent of that hybrid's."], "members": [{"member": "CF₃", "note": "Its own record lists a doubt.", "r²SCAN+rVV10": 2.43, "CCSD(T) on a cluster": 2.62, "HSE06-D3(BJ)": 2.63, "rev-vdW-DF2": 2.42, "RPBE": 2.89, "ωB97M-V": 2.41}, {"member": "Cl", "note": "Its own record lists a doubt. It's to the lowest product found. The path's own is +1.00 eV in r²SCAN+rVV10. ", "r²SCAN+rVV10": 0.86, "CCSD(T) on a cluster": 1.45, "HSE06-D3(BJ)": 1.07, "rev-vdW-DF2": 0.82, "RPBE": 1.21, "ωB97M-V on a cluster": 1.19}, {"member": "F", "note": "Its own record lists a doubt.", "r²SCAN+rVV10": -0.95, "CCSD(T) on a cluster": -0.66, "HSE06-D3(BJ)": -0.68, "rev-vdW-DF2": -1.04, "RPBE": -0.8, "ωB97M-V": -0.74}], "agreement": {"margin": 0.03, "all methods but CCSD(T) on a cluster and RPBE and ωB97M-V on a cluster": {"on_each_member's_sign": {"agree": 3, "disagree": 0}, "on_each_pair's_order": {"agree": 3, "disagree": 0}}, "all methods": {"on_each_member's_sign": {"agree": 3, "disagree": 0}, "on_each_pair's_order": {"agree": 3, "disagree": 0}}, "HSE06-D3(BJ) against r²SCAN+rVV10": {"on_each_member's_sign": {"agree": 3, "disagree": 0}, "on_each_pair's_order": {"agree": 3, "disagree": 0}, "mean_difference": 0.227, "mean_absolute_difference_as_percent_of_the_mean_size": 16.0, "mean_absolute_difference_in_changes_between_members_as_percent_of_their_mean_size": 2.1}, "rev-vdW-DF2 against r²SCAN+rVV10": {"on_each_member's_sign": {"agree": 3, "disagree": 0}, "on_each_pair's_order": {"agree": 3, "disagree": 0}, "mean_difference": -0.0467, "mean_absolute_difference_as_percent_of_the_mean_size": 3.3, "mean_absolute_difference_in_changes_between_members_as_percent_of_their_mean_size": 2.4}, "ωB97M-V against r²SCAN+rVV10": {"on_each_member's_sign": {"agree": 2, "disagree": 0}, "on_each_pair's_order": {"agree": 1, "disagree": 0}, "mean_difference": 0.095, "mean_absolute_difference_as_percent_of_the_mean_size": 6.8, "mean_absolute_difference_in_changes_between_members_as_percent_of_their_mean_size": 6.8}, "CCSD(T) on a cluster against r²SCAN+rVV10": {"on_each_member's_sign": {"agree": 3, "disagree": 0}, "on_each_pair's_order": {"agree": 3, "disagree": 0}, "mean_difference": 0.357, "mean_absolute_difference_as_percent_of_the_mean_size": 25.2, "mean_absolute_difference_in_changes_between_members_as_percent_of_their_mean_size": 11.8}, "RPBE against r²SCAN+rVV10": {"on_each_member's_sign": {"agree": 3, "disagree": 0}, "on_each_pair's_order": {"agree": 3, "disagree": 0}, "mean_difference": 0.32, "mean_absolute_difference_as_percent_of_the_mean_size": 22.6, "mean_absolute_difference_in_changes_between_members_as_percent_of_their_mean_size": 9.2}}}]}